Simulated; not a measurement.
{"material": "Sr₀.₅Pb₀.₅TiO₃/KSbO₃ on KSbO₃(001)", "family": "junctions of perovskite oxides", "design": {"substrate": "KSbO3", "face": "001", "first": "Sr0.5Pb0.5TiO3", "second": "KSbO3"}, "method": "PAW at 520 eV. Each layer is relaxed in r²SCAN as a strained bulk crystal. Its band edges are those of a dielectric-dependent hybrid, which is PBE0 with its share of exact exchange set once to the inverse of the layer's electronic permittivity in r²SCAN. r²SCAN adds the shifts from a finer k-mesh and from spin–orbit coupling. The potentials at the atoms of an r²SCAN superlattice line up the two layers, whose middles are held while the interfaces relax, and the barriers are the mean of its two interfaces'.", "check_against_measurements": {"summary": "The barrier for holes was compared with five measured junctions (Schafranek et al., 2011; Treske et al., 2015; Baniecki et al., 2017; Kim et al., 2019; Hoffmann et al., 2026), which are too few for a verdict. Two of the five are photoemission values that their authors think 0.3 and 0.4 eV too small, and two more junctions were left out since laboratories disagree. Its mean error was 0.58 eV in a value, more than the measured values' mean size of 0.34 eV, and 0.43 eV in a change between two junctions, which beats predicting no change (0.73 eV) only through one of the five. Two barriers calculated as 1.1 eV were measured as 0.16 and 0.30 eV, and one calculated as −0.54 eV as 0.15 eV. HSE06, which hadn't been chosen beforehand, did better on the same five, with 0.37 eV in a value and 0.16 eV in a change. The barrier for electrons did worse than predicting no change, with a mean error of 1.2 eV on six junctions, whose values were derived from valence offsets and gaps, or from tunnelling fits that their authors call underestimates (Kim et al., 2017 and 2019; Cho et al., 2021). Alloys and the gaps are unchecked.", "properties": {"barrier for holes": {"bar": "missed, with too few cases, an error in a change of 0.43 eV, against a bar of 0.35 and 0.73 for predicting no change, and an error in a value of 0.58 eV, against a bar of 0.17", "least_change_taken_as_resolved": "0.75 eV"}}, "failed": {"barrier for electrons": "an error in a change of 0.83 eV, against a bar of 0.13 and 0.27 for predicting no change"}}, "no_result": "A layer has next to no gap in r²SCAN, so it has no permittivity to set the hybrid by.", "run_times": ["r²SCAN relaxation of a strained layer in the DFT code, 4 runs (20 atoms): 29 to 122 s each on 16 vCPUs (AMD EPYC, Intel Xeon).", "r²SCAN bands and permittivity of a strained layer in the DFT code (20 atoms): 82 s on 16 vCPUs (AMD EPYC).", "r²SCAN bands and permittivity of a strained layer in the DFT code, with no result: 6 s on 16 vCPUs (AMD EPYC).", "r²SCAN relaxation of the superlattice (120 atoms): 339 s on 16 vCPUs (AMD EPYC)."]}